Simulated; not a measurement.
{"formula": "Rb3InOS2", "space_group": "C2/m", "property": "lattice thermal conductivity", "of": {"temperature_K": 600}, "method": {"name": "the phonons' Boltzmann equation by relaxation times, with three-phonon and isotope scattering, and wave-like tunnelling between branches, on forces from r²SCAN+rVV10", "program": "The DFT code and phono3py 4.13, with our own scripts for the force constants", "known_error": "In our tests near 300 K, some in PBEsol, crystals that were too anharmonic for this method or had imaginary modes came out at 0.3 to 4 times the measured value."}, "notes": ["The crystal is taken as perfectly ordered, and any mixing of its elements on one kind of site, as in a solid solution, would usually lower the conductivity, and greatly if their masses differ widely.", "An element's sites are numbered in the order in which the structure lists them.", "Wavevectors q are in the reciprocal axes of the conventional cell. After ≡ comes the shortest equivalent one.", "The remaining notes are on the crystal's structure and ground state.", "The gap of an oxide of Zn, Cd, In or tetravalent Sn in r²SCAN+rVV10 is often half the real one."], "caution": "Some of these results are doubtful; see the notes after them.", "values": {"conductivity_W_per_m_K": null}, "structure": {"cell": {"a": 8.636, "b": 13.712, "c": 7.038, "beta": 99.54}, "sites": [["Rb", "4g", 0, 0.1642, 0], ["Rb", "4h", 0, 0.2402, 0.5], ["Rb", "4i", 0.368, 0, 0.1802], ["In", "4i", 0.1621, 0, 0.6292], ["O", "4i", 0.0763, 0, 0.3293], ["S", "8j", 0.1958, 0.3574, 0.2282]], "relaxed_in": "r²SCAN+rVV10", "starting_structure": "a calculated one, made by putting other elements into a structure from the Materials Project or the Crystallography Open Database and relaxing it with the learned potential PET-OMat"}, "ground_state": {"method": "r²SCAN+rVV10", "program": "dft", "energy_above_hull_meV_per_atom": 28, "magnetic_order": "none"}, "notes_on_the_results": {"notes": ["The conductivity isn't settled, since the fitted force constants give imaginary phonons, among them one of 9i cm⁻¹ at the zone-boundary point q = (1, 0, 0) ≡ (0, 1, 0) (in the Brillouin zone of C2/m), with 70% of its kinetic energy on Rb (32% on Rb1 and 23% on Rb2) and 23% on S, which may be the fit's error or a real instability.", "With the imaginary modes simply left out, phono3py gives 0.38 W/(m K) at 600 K, as a mean over directions, with principal values from 0.27 to 0.48. That is by relaxation times and tunnelling, and without four-phonon scattering. It may be far off, and counts as no value. In our test in DFT, five real crystals with modes of up to 110i cm⁻¹ came out at 0.3 to 1.9 times their measured conductivities.", "Its harmonic spectrum, by frozen waves, leaves it unsettled whether any mode is imaginary. The lowest came out at 10i cm⁻¹ at the zone-boundary point q = (1, 0, 0) ≡ (0, 1, 0)."]}, "run_times": {"this_property": ["Drawing of randomly displaced supercells: 1 s on 4 vCPUs (AMD EPYC).", "r²SCAN+rVV10 single point, 102 runs: from 4 s (42 atoms, 4 k-points) to 31 s (70 atoms, 2 k-points) on 16 vCPUs, summing to 17 min.", "r²SCAN+rVV10 single point, 2 runs (42 atoms, 2 k-points): 23 to 31 s each on 4 vCPUs (Intel Xeon).", "r²SCAN DFPT permittivity and Born charges with their ground state (14 atoms, 40 k-points, further k-points of its own for the field's response): 25 s on 16 vCPUs (AMD EPYC).", "phono3py, harmonic phonons, after a fit of force constants to given forces (14 atoms, 630 q-points): 82 s on 16 vCPUs (AMD EPYC).", "phono3py, phonon Boltzmann transport by relaxation times with three-phonon scattering, after a fit of force constants to given forces (14 atoms, 630 q-points): 4.4 min on 16 vCPUs (Intel Xeon).", "Together these used 6.3 vCPU-hours."]}}